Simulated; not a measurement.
{"formula": "K2SnI4", "space_group": "Cmmm", "property": "relaxed structure and formation energy", "method": {"name": "r²SCAN+rVV10", "program": "our DFT code"}, "notes": ["A learned potential took the relaxation's first steps, and DFT finished it. No distortion of lower symmetry was looked for, except any that an order of spins or orbitals brings, so the crystal may be unstable against one.", "The values with spin–orbit coupling rest on a further run, with no atom moved. All the others leave it out. In our tests on six compounds, our DFT code and VASP differed by 0.01 eV per atom on average in the coupling's effect on the formation energy.", "The hull is built from a list of measured and predicted phases of these elements, in the same method. Most of those were relaxed by a learned potential and then loosely by DFT, which in a few left the potential's cell as it was.", "A label such as I1 counts that element's sites, in the structure's order.", "The formation energy is relative to bcc K, grey Sn and solid I₂.", "Our list of phases has no other structure of this formula, so none was compared.", "The gap of a halide in r²SCAN+rVV10 is typically 25 to 35% too narrow, by our tests.", "With spin–orbit coupling a gap in r²SCAN+rVV10 is usually too narrow, so it needn't be nearer the real one than the gap without."], "values": {"formation_energy_eV_per_atom": -1.172, "energy_above_hull_meV_per_atom": 23, "cohesive_energy_eV_per_atom": 2.76, "band_gap_eV": 2.68, "gap_is_direct": false, "least_direct_gap_eV": 2.92, "density_g_per_cm3": 3.59, "volume_Å3_per_atom": 46.56, "magnetic_order": "none", "formation_energy_with_spin_orbit_eV_per_atom": -1.155, "band_gap_with_spin_orbit_eV": 2.55, "least_direct_gap_with_spin_orbit_eV": 2.76, "dimensions_of_bonding": 3, "is_polar": false, "nearest_neighbours_Å": {"Sn–I": 3.2, "K–I": 3.45}, "neighbours": {"K": "6 I (4 at 3.45 and 2 at 3.47 Å) [KI₆ octahedron, angles 82 to 98°]", "Sn": "6 I (2 at 3.20 and 4 at 3.22 Å) [SnI₆ octahedron, angles 87 to 93°]", "I1": "2 Sn at 3.22 Å and 2 K at 3.47 Å", "I2": "1 Sn at 3.20 Å and 4 K at 3.45 Å"}, "lowest_mixture_of_other_formulas": [{"formula": "KSnI3", "space_group": "Pnma", "share_of_atoms": 0.714, "formation_energy_eV_per_atom": -0.997, "structure_is_from": "the Materials Project"}, {"formula": "KI", "space_group": "Fm-3m", "share_of_atoms": 0.286, "formation_energy_eV_per_atom": -1.693, "structure_is_from": "the Materials Project"}], "energy_above_that_mixture_meV_per_atom": 23}, "structure": {"cell": {"a": 10.074, "b": 13.812, "c": 4.685}, "sites": [["K", "4e", 0.25, 0.25, 0], ["Sn", "2c", 0.5, 0, 0.5], ["I", "4g", 0.2803, 0, 0], ["I", "4j", 0, 0.2684, 0.5]], "relaxed_in": "r²SCAN+rVV10", "before_relaxation": {"source": "a calculated one from the Alexandria database", "space_group": "Cmmm", "cell": {"a": 10.374, "b": 14.16, "c": 4.785}, "sites": [["K", "4e", 0.25, 0.25, 0], ["Sn", "2c", 0.5, 0, 0.5], ["I", "4g", 0.2876, 0, 0], ["I", "4j", 0, 0.272, 0.5]]}}, "notes_on_the_results": {"notes": ["Through its 6 I, Sn shares edges with 2 Sn. That count leaves out K.", "The relaxed crystal is itself among the listed phases, one from Alexandria.", "No moments survive from a start with parallel spins.", "The band gap is indirect, from a point near k = (0, 0, 0.34) to the zone-boundary point k = (0.5, 0.5, 0). The least direct gap lies at the zone-boundary point k = (0.5, 0.5, 0). Here k is in the reciprocal axes of the conventional cell."], "on_the_method": {"known_error": "On compounds with a large volume per atom in our tests, it missed measured formation enthalpies by 0.06 eV per atom and volumes by 1.7% on average. Its competing phases and elements may have used any of our builds. Put on one zero, their energies agreed within 0.13 meV per atom in nine of ten, but about one magnetic run in fifty ended in another state."}}, "run_times": {"relaxation_and_ground_state": ["The learned potential PET-MAD, first guess at the structure, which DFT may not use (7 atoms): 11 s on 4 vCPUs (AMD EPYC).", "Our DFT code, r²SCAN+rVV10 single point, 2 runs (7 atoms): 5 s (24 k-points) and 21 s (32 k-points, spin-polarised) on 4 vCPUs.", "Our DFT code, r²SCAN+rVV10 relaxation (7 atoms, 32 k-points, 6 steps): 19 s on 4 vCPUs (AMD EPYC).", "Our DFT code, r²SCAN+rVV10 relaxation (7 atoms, 120 k-points, 2 steps): 5 s on 16 vCPUs (AMD EPYC).", "Our DFT code, r²SCAN+rVV10 single point with band energies, 3 runs (7 atoms, 32 k-points): from 7 s (bands at 18 k-points) to 8 s (bands at 40 k-points) on 4 vCPUs (AMD EPYC), summing to 23 s.", "Our DFT code, r²SCAN+rVV10+SOC single point with band energies, 2 runs (7 atoms, 24 k-points): 6 s (bands at 11 k-points) and 7 s (with a search for the band edges over many further k-points) on 16 vCPUs (AMD EPYC).", "Together these used 10 vCPU-minutes."]}}